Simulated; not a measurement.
{"material": "bilayer LaBiS₂O", "family": "bilayers of layered halides, oxides and other crystals", "design": {"layer": "LaBiS2O"}, "method": "The DFT code. r²SCAN+rVV10 with PAW at 500 eV (700 eV for the lattice) and 0.1 eV of Gaussian smearing, on two layers in about 14 Å or more of vacuum. The lattice and atoms are relaxed, and again with the layers pressed up to 1.2 Å closer, and the lower minimum is kept. Then one layer is moved in steps of 0.1 to 0.25 Å, and the planes of atoms are nudged. Band gaps are found on a k-mesh, where any spin–orbit shift is r²SCAN's, and any shift to HSE06 is interpolated from a mesh that may be coarser.", "check_against_measurements": {"summary": "The gap was compared with those of 43 bulk crystals (Crystallography Open Database), 36 of them with halogens outermost. On the 40 that gave a value it was 0.02 Å too wide on average, and 0.11 Å off in a change between two of them, against 1.0 Å for predicting none. Only three had gaps under 2 Å, which came out about 0.16 Å too narrow, and without them the error is 0.09 Å against 0.46. All but one had at most 8 atoms in a layer's cell, as only half of the list does. The comparison leaves out hydroxides, which are unchecked, and five layers with pnictogens outermost that had been compared earlier, one of which was 1.1 Å wider than its bulk crystal. The stiffnesses were compared with 13 crystals' each, nearly all from a bulk crystal's elastic constants or vibrations, which needn't be a bilayer's. A change in the shear stiffness was off by a factor of 2.3, against 2.7 for predicting none, and one in the normal stiffness by a factor of 2.6, which is no better than predicting none. Without that same pnictogen the factors are 1.5 and 1.9. The work of separation is unchecked.", "properties": {"gap between the layers": {"bar": "met", "least_change_taken_as_resolved": "0.35 Å"}}, "failed": {"normal stiffness": "an error in a change of 0.96 in the logarithm, against a bar of 0.25 and 0.88 for predicting no change"}}, "no_result": "The stack is not at a minimum: its energy falls as some of its planes move.", "run_times": ["r²SCAN+rVV10 single points, 2 runs (10 atoms): 5 to 11 s each on 16 vCPUs (AMD EPYC).", "r²SCAN+rVV10 relaxation of the lattice in the DFT code, 2 runs (20 atoms): 167 to 174 s each on 16 vCPUs (AMD EPYC).", "r²SCAN+rVV10 relaxation, 3 runs (10 to 20 atoms): 19 to 67 s each on 16 vCPUs (AMD EPYC).", "r²SCAN+rVV10 single points, 15 runs (20 atoms): 50 to 1,712 s each on 16 vCPUs (AMD EPYC, Intel Xeon)."]}